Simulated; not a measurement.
{"formula": "KBaYSi2O7", "space_group": "P2_1/c", "property": "point defect", "of": {"defect": "Pr on Y's site"}, "method": {"name": "HSE06 supercell at one k-point, with the atoms held where r²SCAN left them after a search in PBEsol, and corrected for its size, with the 4f electrons of Pr held in the core, as many as Pr³⁺ has", "program": "VASP 6.6.1, with our DFT code for the band gap and the permittivities, and pydefect 0.10.1 for the correction", "known_error": "This sort of defect wasn't checked systematically, but donors' levels deeper than 0.1 eV were 0.3 eV from measured ones on average, and anion vacancies' 0.5 eV; any level at which the 4f shell of Pr gains or loses an electron is missing, and so is any charge that needs one; it binds localised holes less deeply than our study in r²SCAN, by up to 2 eV in the widest gaps."}, "notes": ["Charges from +2 to −2 were calculated, in a supercell of 96 atoms whose images lie 11.3 Å apart. There, at one mean-value k-point, away from Γ, VASP relaxed 17 defect structures with PBEsol, and then, with r²SCAN, the best at each charge that the defect held. A relaxation stops, often at its first step in the second functional, once it is predicted to gain under 4 meV more in the first or 8 meV in the second, and that gain is counted. One that runs out of steps may have up to 50 meV left. The size correction (after Kumagai and Oba) uses a static permittivity of 9.0 to 11.9 by axis.", "An electron that might trap itself beside it wasn't sought.", "The remaining notes are on the crystal's structure and ground state.", "The gap in r²SCAN is typically 20 to 30% too narrow, by our tests."], "caution": "Some of these results are doubtful; see the notes after them.", "structure": {"cell": {"a": 9.78, "b": 5.729, "c": 14.237, "beta": 117.01}, "sites": [["K", "4e", 0.0041, 0.2347, 0.1351], ["Ba", "4e", 0.4648, 0.2309, 0.328], ["Y", "4e", 0.2612, 0.2406, 0.5218], ["Si", "4e", 0.171, 0.7447, 0.1464], ["Si", "4e", 0.3265, 0.7287, 0.3786], ["O", "4e", 0.0088, 0.2404, 0.4361], ["O", "4e", 0.1777, 0.7029, 0.7638], ["O", "4e", 0.2577, 0.0013, 0.6513], ["O", "4e", 0.2639, 0.5395, 0.6271], ["O", "4e", 0.2998, 0.0347, 0.9083], ["O", "4e", 0.3239, 0.5807, 0.9612], ["O", "4e", 0.4798, 0.7431, 0.3613]], "relaxed_in": "r²SCAN", "starting_structure": "a measured one from the Crystallography Open Database"}, "values": {"stable_charges": null, "transition_levels": null}, "ground_state": {"method": "r²SCAN", "program": "our DFT code", "energy_above_hull_meV_per_atom": 0, "magnetic_order": "none"}, "notes_on_the_results": {"notes": ["VASP then ran HSE06 on two of the defect's structures and on the perfect cell, with the atoms held. Those are the states that were stable in r²SCAN or might become so, and the hybrid hasn't tested any other charge. The valence-band top is the perfect cell's highest level, moved by r²SCAN's step from its k-point to the true top, and the gap of 6.5 eV is HSE06's by our DFT code.", "Its levels in HSE06 aren't settled, since the study in r²SCAN, with self-interaction taken out, traps a hole on it, and the hybrid binds it less than that study does, and by under 0.6 eV if at all, on a structure from that study.", "Counting from the valence-band top, the study from r²SCAN's energies, in the same gap, has (+1/0) at 0.90 eV. That study's energy at a charge of +1 isn't plain r²SCAN's, whose self-interaction tends to spread a carrier. The trapped hole's energy is taken from its orbital, as calculated in the same structure without that carrier.", "These further numbers aren't settled. By HSE06's own states, at +1 and 0, (+1/0) lies 0.08 eV above the valence-band top."]}, "run_times": {"this_property": ["Our DFT code, r²SCAN single point (48 atoms, 18 k-points): 10 s on 16 vCPUs (AMD EPYC).", "Our DFT code, HSE06 single point (48 atoms, 8 k-points): 2.5 min on 32 vCPUs (AMD EPYC).", "Our DFT code, r²SCAN single point with band energies (48 atoms, 30 k-points, bands at 4 k-points): 16 s on 16 vCPUs (AMD EPYC).", "Our DFT code, r²SCAN DFPT Γ-point phonons, permittivity and Born charges with their ground state (48 atoms, 18 k-points, further k-points of its own for the field's response): 2.6 min on 16 vCPUs (AMD EPYC).", "pydefect, finite-size charge corrections, 22 runs: 2 to 5 s each on 4 vCPUs, summing to 65 s.", "Its runs, timed or not, include those on the perfect crystal, and the semilocal search for the defect's structures."]}}